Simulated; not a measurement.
{"formula": "C13H12Cl2N4OS", "space_group": "P-1", "property": "electric field gradients and quadrupole couplings", "method": {"name": "r²SCAN+rVV10", "program": "dft", "known_error": "In our tests on 74 crystals, 83 quadrupole couplings of various elements lay typically 10% from the measured ones, and within 25% four times in five, though small ones can be far off."}, "notes": ["The gradients are for atoms at rest. Vzz is the tensor's principal value of largest size. A coupling is the size of eQVzz/h, for the isotope's tabulated quadrupole moment Q (Stone, IAEA, INDC(NDS)-0833, 2021). A site's number counts its element's sites in the structure's order.", "Our tests had no ²H, and no ¹⁴N in a molecule. Where water or a CH₃, NH₃ or NH₄ group turns, a measured coupling is an average, and can be far smaller.", "The remaining notes are on the crystal's structure and ground state.", "In a crystal of molecules, the gap in r²SCAN+rVV10 was typically 35 to 45% narrower than by G₀W₀ in our tests."], "caution": "Some of these results are doubtful; see the notes after them.", "structure": {"cell": {"a": 8.157, "b": 8.35, "c": 10.716, "alpha": 93.06, "beta": 105.27, "gamma": 101.51}, "sites": [["C", "2i", 0.0068, 0.3289, 0.1775], ["C", "2i", 0.033, 0.8428, 0.8295], ["C", "2i", 0.0539, 0.9559, 0.342], ["C", "2i", 0.1009, 0.5876, 0.9031], ["C", "2i", 0.0964, 0.0769, 0.2506], ["C", "2i", 0.1872, 0.9292, 0.9195], ["C", "2i", 0.2494, 0.6777, 0.995], ["C", "2i", 0.2429, 0.4337, 0.6041], ["C", "2i", 0.2952, 0.8482, 1.0038], ["C", "2i", 0.3696, 0.7266, 0.7012], ["C", "2i", 0.3554, 0.8962, 0.3435], ["C", "2i", 0.3806, 0.5873, 0.6067], ["C", "2i", 0.4494, 0.8924, 0.6769], ["H", "2i", 0.0692, 0.4546, 0.8964], ["H", "2i", 0.0854, 0.0891, 0.6738], ["H", "2i", 0.1121, 0.0163, 0.4416], ["H", "2i", 0.1246, 0.3955, 0.249], ["H", "2i", 0.1144, 0.4641, 0.5798], ["H", "2i", 0.2332, 0.7268, 0.6924], ["H", "2i", 0.2651, 0.3904, 0.7014], ["H", "2i", 0.341, 0.2636, 0.5413], ["H", "2i", 0.3577, 0.6239, 0.5083], ["H", "2i", 0.4119, 0.9167, 0.0753], ["H", "2i", 0.4305, 0.7069, 0.8015], ["H", "2i", 0.511, 0.5614, 0.6334], ["O", "2i", 0.2365, 0.3074, 0.5086], ["N", "2i", 0.2515, 0.1292, 0.2411], ["N", "2i", 0.3685, 0.0076, 0.6341], ["N", "2i", 0.3757, 0.0537, 0.3089], ["N", "2i", 0.4921, 0.1421, 0.6213], ["S", "2i", 0.1494, 0.7787, 0.3261], ["Cl", "2i", 0.243, 0.1422, 0.9346], ["Cl", "2i", 0.3783, 0.5746, 0.1019]], "relaxed_in": "r²SCAN+rVV10", "starting_structure": "a measured one from the Crystallography Open Database"}, "values": {"sites": {"C1": {"Vzz_1e21_V_per_m2": 3.15, "asymmetry": 0.22}, "C2": {"Vzz_1e21_V_per_m2": 1.63, "asymmetry": 0.61}, "C3": {"Vzz_1e21_V_per_m2": 3.06, "asymmetry": 0.64}, "C4": {"Vzz_1e21_V_per_m2": 2.47, "asymmetry": 0.29}, "C5": {"Vzz_1e21_V_per_m2": 2.81, "asymmetry": 0.18}, "C6": {"Vzz_1e21_V_per_m2": -3.24, "asymmetry": 0.65}, "C7": {"Vzz_1e21_V_per_m2": -3.5, "asymmetry": 0.54}, "C8": {"Vzz_1e21_V_per_m2": 3.17, "asymmetry": 0.21}, "C9": {"Vzz_1e21_V_per_m2": 1.91, "asymmetry": 0.23}, "C10": {"Vzz_1e21_V_per_m2": 1.17, "asymmetry": 0.72}, "C11": {"Vzz_1e21_V_per_m2": 1.34, "asymmetry": 0.9}, "C12": {"Vzz_1e21_V_per_m2": 0.99, "asymmetry": 0.56}, "C13": {"Vzz_1e21_V_per_m2": -2.57, "asymmetry": 0.35}, "H1": {"Vzz_1e21_V_per_m2": 2.85, "asymmetry": 0.06, "isotope": "2H", "quadrupole_coupling_size_MHz": 0.197, "highest_NQR_line_MHz": 0.151}, "H2": {"Vzz_1e21_V_per_m2": 2.68, "asymmetry": 0.05, "isotope": "2H", "quadrupole_coupling_size_MHz": 0.185, "highest_NQR_line_MHz": 0.141}, "H3": {"Vzz_1e21_V_per_m2": 2.56, "asymmetry": 0.01, "isotope": "2H", "quadrupole_coupling_size_MHz": 0.177, "highest_NQR_line_MHz": 0.133}, "H4": {"Vzz_1e21_V_per_m2": 2.84, "asymmetry": 0.06, "isotope": "2H", "quadrupole_coupling_size_MHz": 0.196, "highest_NQR_line_MHz": 0.15}, "H5": {"Vzz_1e21_V_per_m2": 2.68, "asymmetry": 0.06, "isotope": "2H", "quadrupole_coupling_size_MHz": 0.185, "highest_NQR_line_MHz": 0.142}, "H6": {"Vzz_1e21_V_per_m2": 2.72, "asymmetry": 0.04, "isotope": "2H", "quadrupole_coupling_size_MHz": 0.188, "highest_NQR_line_MHz": 0.143}, "H7": {"Vzz_1e21_V_per_m2": 2.58, "asymmetry": 0.06, "isotope": "2H", "quadrupole_coupling_size_MHz": 0.178, "highest_NQR_line_MHz": 0.136}, "H8": {"Vzz_1e21_V_per_m2": 3.31, "asymmetry": 0.17, "isotope": "2H", "quadrupole_coupling_size_MHz": 0.229, "highest_NQR_line_MHz": 0.181}, "H9": {"Vzz_1e21_V_per_m2": 2.76, "asymmetry": 0.03, "isotope": "2H", "quadrupole_coupling_size_MHz": 0.191, "highest_NQR_line_MHz": 0.144}, "H10": {"Vzz_1e21_V_per_m2": 2.88, "asymmetry": 0.07, "isotope": "2H", "quadrupole_coupling_size_MHz": 0.199, "highest_NQR_line_MHz": 0.152}, "H11": {"Vzz_1e21_V_per_m2": 2.71, "asymmetry": 0.04, "isotope": "2H", "quadrupole_coupling_size_MHz": 0.187, "highest_NQR_line_MHz": 0.142}, "H12": {"Vzz_1e21_V_per_m2": 2.72, "asymmetry": 0.02, "isotope": "2H", "quadrupole_coupling_size_MHz": 0.188, "highest_NQR_line_MHz": 0.142}, "O": {"Vzz_1e21_V_per_m2": -16.4, "asymmetry": 0.95, "isotope": "17O", "quadrupole_coupling_size_MHz": 10.1, "highest_NQR_line_MHz": 2.7}, "N1": {"Vzz_1e21_V_per_m2": -10.2, "asymmetry": 0.67, "isotope": "14N", "quadrupole_coupling_size_MHz": 5.02, "highest_NQR_line_MHz": 4.61}, "N2": {"Vzz_1e21_V_per_m2": -8.61, "asymmetry": 0.65, "isotope": "14N", "quadrupole_coupling_size_MHz": 4.25, "highest_NQR_line_MHz": 3.88}, "N3": {"Vzz_1e21_V_per_m2": -7.0, "asymmetry": 0.58, "isotope": "14N", "quadrupole_coupling_size_MHz": 3.46, "highest_NQR_line_MHz": 3.1}, "N4": {"Vzz_1e21_V_per_m2": -7.48, "asymmetry": 0.9, "isotope": "14N", "quadrupole_coupling_size_MHz": 3.69, "highest_NQR_line_MHz": 3.6}, "S": {"Vzz_1e21_V_per_m2": -25.0, "asymmetry": 0.67, "isotope": "33S", "quadrupole_coupling_size_MHz": 42.0, "highest_NQR_line_MHz": 22.5}, "Cl1": {"Vzz_1e21_V_per_m2": 36.0, "asymmetry": 0.11, "Vzz_axis": "towards a neighbouring C", "isotope": "35Cl", "quadrupole_coupling_size_MHz": 71.1, "highest_NQR_line_MHz": 35.6}, "Cl2": {"Vzz_1e21_V_per_m2": 35.6, "asymmetry": 0.16, "Vzz_axis": "towards a neighbouring C", "isotope": "35Cl", "quadrupole_coupling_size_MHz": 70.4, "highest_NQR_line_MHz": 35.3}}}, "ground_state": {"method": "r²SCAN+rVV10", "program": "dft", "energy_above_hull_meV_per_atom": 348, "magnetic_order": "none"}, "notes_on_the_results": {"notes": ["By Löwdin's projections, Cl1's p orbital along the axis of Vzz holds 1.26 electrons, and the two across it 1.93 each on average; Cl2's p orbital along the axis of Vzz holds 1.27 electrons, and the two across it 1.93 each on average. These counts move charge from anions to cations, so they compare only between sites with like neighbours, and to about 0.03 electron. In our tests such counts followed large changes of a gradient, but not always those of about 10%.", "Where the asymmetry is near 1, Vzz's sign and axis say little.", "The remaining notes are on the crystal's structure and ground state.", "Its volume ends 7% smaller than in the measured structure from which it began. The calculation leaves out thermal and zero-point expansion."]}, "run_times": {"this_property": ["r²SCAN+rVV10 single point with electric field gradients (66 atoms, 72 k-points): 40 s on 16 vCPUs (Intel Xeon).", "r²SCAN+rVV10 single point (66 atoms, 72 k-points): 84 s on 16 vCPUs (Intel Xeon).", "Together these used 33 vCPU-minutes."]}}